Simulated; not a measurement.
{"formula": "TaPtAl", "space_group": "I4mm", "property": "electric field gradients and quadrupole couplings", "method": {"name": "r²SCAN", "program": "dft", "known_error": "These runs use's own PAW data, which differ from the ground state's."}, "notes": ["The gradients are for atoms at rest. Vzz is the tensor's principal value of largest size. A coupling is the size of eQVzz/h, for the isotope's tabulated quadrupole moment Q (Stone, IAEA, INDC(NDS)-0833, 2021).", "Spin–orbit coupling is left out, which can move the gradients at and beside Ta and Pt. In our tests it moved some heavy elements' by next to nothing, and Bi's in Bi₂Se₃ by over half.", "We haven't compared a gradient at Pt with measurement, so the known error doesn't cover it."], "caution": "Some of these results are doubtful; see the notes after them.", "values": {"sites": {"Ta": {"Vzz_1e21_V_per_m2": 13.5, "asymmetry": 0.0, "isotope": "181Ta", "quadrupole_coupling_size_MHz": 1034, "highest_NQR_line_MHz": 222}, "Pt": {"Vzz_1e21_V_per_m2": -5.58, "asymmetry": 0.0, "Vzz_axis": "along c"}, "Al": {"Vzz_1e21_V_per_m2": -1.02, "asymmetry": 0.0, "isotope": "27Al", "quadrupole_coupling_size_MHz": 3.6, "highest_NQR_line_MHz": 1.08}}}, "structure": {"cell": {"a": 2.887, "c": 11.156}, "sites": [["Ta", "2a", 0, 0, 0], ["Pt", "2a", 0, 0, 0.3178], ["Al", "2a", 0, 0, 0.6718]], "relaxed_in": "r²SCAN", "starting_structure": "a calculated one from the Alexandria database"}, "ground_state": {"method": "r²SCAN", "program": "dft", "energy_above_hull_meV_per_atom": 77, "magnetic_order": "none"}, "notes_on_the_results": {"notes": ["By Löwdin's projections in the DFT code, Pt's d orbitals hold 8.97 electrons, and dxy + dx²−y² − (dxz + dyz)/2 − dz² is +0.02, with z along the axis of Vzz. These counts move charge from anions to cations, so they compare only between sites with like neighbours, and to about 0.03 electron. A positive imbalance makes Vzz more positive, but uneven p orbitals, which aren't counted, often outweigh it.", "The gradient at Pt is what is left of large parts that cancel.", "At Ta and Al, a coarser mesh of k-points may change the gradient by up to a quarter, or by 0.04 × 10²¹ V/m² where it is small."]}, "run_times": {"this_property": ["r²SCAN single point with electric field gradients (3 atoms, 21,952 k-points): 2.7 min on 4 vCPUs (Intel Xeon).", "r²SCAN single point with electric field gradients on a coarser k-mesh as a check (3 atoms, 8,000 k-points): 54 s on 4 vCPUs (Intel Xeon).", "r²SCAN single point (3 atoms, 4,608 k-points): 27 s on 4 vCPUs (Intel Xeon).", "Together these used 16 vCPU-minutes."]}}